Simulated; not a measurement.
{"formula": "NaPbNpBr6", "space_group": "P-31c", "property": "magnetic ground state among collinear orders", "method": {"name": "r²SCAN+rVV10", "program": "dft", "known_error": "On compounds of Ce, Yb and the actinides in our tests, it told rightly whether a magnet has a net moment or is an antiferromagnet in 29 of 41, and gave moments to 30 of 43 that have no magnetic order."}, "notes": ["The moments are spins alone, and a site's is that within a sphere whose radius is about 0.4 of its atom's shortest bond.", "The values with spin–orbit coupling rest on a further run, with no atom moved and the spins started along c. All the others leave it out. A small change in an actinide's spin doesn't show that the coupling matters little.", "A partly filled 5f shell has several states in r²SCAN, and a calculation can end in one that is up to 0.1 eV per atom above the lowest, with another gap and another ranking of the magnetic orders.", "The moments on neptunium are the spins alone, without the orbital moment, which opposes the spin and is usually as large or larger. The real moments on neptunium, and their order, may be quite different, or they may vanish.", "r²SCAN puts the filled 5f levels of neptunium too high and the empty ones too low, so the real gap may be much wider than r²SCAN's, as it was by 1.5 to 2 eV in our tests of three dioxides.", "With spin–orbit coupling a gap in r²SCAN+rVV10 is usually too narrow, so it needn't be nearer the real one than the gap without."], "caution": "Some of these results are doubtful; see the notes after them.", "structure": {"cell": {"a": 7.425, "c": 12.89}, "sites": [["Na", "2b", 0, 0, 0], ["Pb", "2c", "1/3", "2/3", 0.25], ["Np", "2d", "2/3", "1/3", 0.25], ["Br", "12i", 0.0138, 0.3482, 0.6209]], "relaxed_in": "r²SCAN+rVV10", "starting_structure": "a calculated one from the Alexandria database"}, "values": {"magnetic_order": "ferromagnetic", "kind_of_order_is_decided_in_this_method": false, "net_moment_μB_per_formula_unit": 4.0, "magnetisation_T": 0.15, "site_moments_μB": {"Np": 3.76}, "with_spin_orbit": {"sizes_of_spin_moments_μB": {"Np": 3.63}, "net_spin_moment_μB_per_formula_unit": 3.88}, "without_it_on_the_same_k_points": {"sizes_of_spin_moments_μB": {"Np": 3.76}, "net_spin_moment_μB_per_formula_unit": 4.0}, "list_of_orders": [{"order": "parallel spins", "energy_meV_per_magnetic_atom": 0}, {"order": "spins opposed in none of the Np–Np pairs at 7.42 Å and half at 7.74 Å", "energy_meV_per_magnetic_atom": 0.0}, {"order": "spins opposed in 2/3 of the Np–Np pairs at 7.42 Å and 2/3 at 7.74 Å", "energy_meV_per_magnetic_atom": 0.1}, {"order": "spins opposed in 2/3 of the Np–Np pairs at 7.42 Å and half at 7.74 Å", "energy_meV_per_magnetic_atom": 0.7}]}, "ground_state": {"method": "r²SCAN+rVV10", "program": "dft", "energy_above_hull_meV_per_atom": 55}, "notes_on_the_results": {"notes": ["By their coarse meshes of k-points, the list's energies can be several meV off.", "The magnetic order is undecided, since the lowest states are too close to rank with confidence. One of them has opposed spins and no net moment, and the values are for another.", "This is the lowest state found from six collinear starts. The list's distances and energies, per Np, are from rougher runs with fewer k-points, on the structure relaxed from parallel spins. With the full k-points, and relaxed only where that promised a gain, the best other state (spins opposed in 2/3 of the pairs at 7.42 Å and half at 7.74 Å) lies within 0.1 meV per Np of it. The list leaves out further states, from +110 up."]}}